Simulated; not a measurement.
{"formula": "ZnAlPSe", "space_group": "R3m", "property": "point defect", "of": {"defect": "interstitial H"}, "method": {"name": "r²SCAN supercell at one k-point, searched from several starting structures in PBEsol, corrected for its size, and set against HSE06's band edges", "program": "VASP 6.6.1, with our DFT code for the band edges and the permittivity, and pydefect 0.10.1 for the correction", "known_error": "Hydrogen's levels were 0.07 eV from measured ones on average in eight semiconductors; formation energies were 0.5 eV off for Schottky and Frenkel pairs, nearly all in halides, and a like calculation of neutral oxygen vacancies was 0.8 eV off."}, "notes": ["Charges from +1 to −1 were calculated, in a supercell of 48 atoms whose images lie 10.4 Å apart. There, at one mean-value k-point, away from Γ, VASP relaxed eleven defect structures with PBEsol, and then, with r²SCAN, the best at each charge that the defect held. A relaxation stops, often at its first step in the second functional, once it is predicted to gain under 4 meV more in the first or 8 meV in the second, and that gain is counted. One that runs out of steps may have up to 50 meV left. The size correction (after Kumagai and Oba) uses a static permittivity of 9.4 to 9.6 by axis.", "H₂ is taken as no richer than at 1000 K and 1 bar, and all else is at 0 K.", "Only its likeliest places were calculated, so a lower one may have been missed. Only the nearest neighbours are listed, so longer bonds may be left out. HSE06 often makes so wide a gap too narrow, by a few tenths of an eV or, in the widest, by over 2 eV, so levels may lie further from one edge or both than is given, and one just inside the true gap may be missed. The edges' error also passes into the formation energies of charged states, and of those with a shallow or localised carrier.", "The remaining notes are on the crystal's structure and ground state.", "The gap in r²SCAN is typically 20 to 30% too narrow, by our tests."], "structure": {"cell": {"a": 3.924, "c": 19.337}, "sites": [["Zn", "3a", 0, 0, 0], ["Al", "3a", 0, 0, 0.4908], ["P", "3a", 0, 0, 0.1207], ["Se", "3a", 0, 0, 0.617]], "relaxed_in": "r²SCAN", "starting_structure": "a calculated one, made by putting other elements into a structure from the Materials Project or the Crystallography Open Database and relaxing it with the learned potential PET-OMat"}, "values": {"host_band_gap_eV": 2.91, "stable_charges": [1, -1], "transition_levels": [{"charges": "+1/-1", "above_valence_band_eV": 1.47, "below_conduction_band_eV": 1.44}], "formation_energy_with_fermi_level_at_valence_band_top_eV": {"+1": 0.83, "-1": 3.78}, "formation_energy_with_fermi_level_in_mid_gap_eV": 2.29, "growth_for_these_energies": {"favours_the_defect": "most", "chemical_potentials_from_elements_at_0_K_eV": {"H": -0.71}, "in_equilibrium_with": ["H₂ gas at 1000 K and 1 bar"]}}, "ground_state": {"method": "r²SCAN", "program": "our DFT code", "energy_above_hull_meV_per_atom": 9, "magnetic_order": "none"}, "notes_on_the_results": {"notes": ["Aligned by the mean electrostatic potential, HSE06's valence-band top lies 0.33 eV below r²SCAN's, and its conduction-band bottom 0.10 eV above r²SCAN's, whose gap is 2.49 eV with the supercell's settings. Unless it is said below, a deep level stays put while those edges move, so its depth changes by that edge's shift.", "The level (+1/−1) takes more than one electron at once (negative U), and there the charge 0 lies 0.44 eV higher with its hole self-trapped (and its self-interaction taken out).", "At a charge of +1, it has 1 P at 1.41 Å. At a charge of −1, it has 2 Al at 1.86 Å.", "The following capture's numbers are only for information, and aren't settled, since one of its two states is never stable. At a charge of 0 the defect can capture an electron from the conduction-band bottom, which frees 1.88 eV. The atoms then move, by 2.9 amu^½ Å in mass-weighted distance, and give 0.77 eV to phonons, so the emission peaks at 1.10 eV. Of that relaxation, 0.09 eV is the correction for the cell's size, mostly for the ions' polarisation beyond it. The motion and its forces are only those within the cell. By the forces that set off that motion, the phonons' mean energy is 65 meV, and so the Huang–Rhys factor is 12. That makes the band 0.53 eV wide at half its height in the cold, and 0.57 eV at 300 K. The two states' parabolas cross 0.39 eV up, which is the classical barrier to capture without light. Any error in HSE06's gap passes into these energies. This capture is at the level (0/−1), 1.03 eV above the valence-band top and 1.88 eV below the conduction-band bottom. That isn't among the levels above, since the state at a charge of 0 misses being stable by 0.44 eV where it comes nearest. In that state the hole traps itself. 32% of its orbital is on one H, with 23% on one P nearby. The H's 2 bonds to Al, of 1.86 Å, lengthen by 0.13 Å. The angle between those two bonds opens from 121° to 139°.", "With the Fermi level at the valence-band top, the formation energy is 2.74 eV at a charge of 0. By these runs that charge is never stable."]}, "run_times": {"this_property": ["Our DFT code, r²SCAN single point (4 atoms, 108 k-points): 4 s on 4 vCPUs (Intel Xeon 6975P-C).", "Our DFT code, HSE06 single point (4 atoms, 108 k-points): 13 s on 16 vCPUs (AMD EPYC).", "Our DFT code, r²SCAN single point with band energies (4 atoms, 256 k-points, bands at 4 k-points): 7 s on 4 vCPUs (AMD EPYC).", "Our DFT code, r²SCAN DFPT Γ-point phonons, permittivity and Born charges with their ground state (4 atoms, 196 k-points, further k-points of its own for the field's response): 34 s on 4 vCPUs (AMD EPYC).", "pydefect, finite-size charge corrections, 20 runs: 2 to 3 s each on 4 vCPUs (AMD EPYC), summing to 47 s.", "Its runs, timed or not, include those on the perfect crystal, and any on an element, but not those behind its hull of competing phases."]}}